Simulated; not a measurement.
{"formula": "IrZn3", "space_group": "I4/mmm", "property": "relaxed structure and formation energy", "method": {"name": "r²SCAN", "program": "our DFT code", "known_error": "On alloys and other crystals with few anions or none in our tests, it missed measured formation enthalpies by 0.05 eV per atom and volumes by 1.5% on average. Its competing phases and elements may have used one too. Put on one zero, their energies agreed within 0.13 meV per atom in nine of ten, but about one magnetic run in fifty ended in another state."}, "notes": ["A learned potential took the relaxation's first steps, and DFT finished it. No distortion of lower symmetry was looked for, except any that an order of spins or orbitals brings, so the crystal may be unstable against one.", "The values with spin–orbit coupling rest on a further run, with no atom moved. All the others leave it out. In our tests on six compounds, our DFT code and VASP differed by 0.01 eV per atom on average in the coupling's effect on the formation energy.", "The hull is built from a list of measured and predicted phases of these elements, in the same method. Most of those were relaxed by a learned potential and then loosely by DFT, which in a few left the potential's cell as it was.", "In our tests the cohesive energies of 22 transition metals missed by 0.4 eV per atom on average, and a compound carries its elements' errors in proportion.", "The states at the Fermi level are averaged over about 0.1 eV.", "A label such as Zn1 counts that element's sites, in the structure's order.", "The formation energy is relative to fcc Ir and hcp Zn.", "The relaxed crystal is itself among the listed phases, one from the Materials Project."], "values": {"formation_energy_eV_per_atom": -0.263, "energy_above_hull_meV_per_atom": 13, "cohesive_energy_eV_per_atom": 3.15, "band_gap_eV": 0.0, "states_at_fermi_level_per_eV_per_atom": 0.31, "unenhanced_sommerfeld_coefficient_mJ_per_K2_per_mol_of_atoms": 0.72, "density_g_per_cm3": 11.87, "volume_Å3_per_atom": 13.58, "magnetic_order": "none", "formation_energy_with_spin_orbit_eV_per_atom": -0.251, "band_gap_with_spin_orbit_eV": 0.0, "states_at_fermi_level_with_spin_orbit_per_eV_per_atom": 0.32, "dimensions_of_bonding": 3, "is_polar": false, "nearest_neighbours_Å": {"Ir–Zn": 2.6, "Zn–Zn": 2.6}, "neighbours": {"Ir": "12 Zn (4 at 2.60 and 8 at 2.72 Å) [cuboctahedron]", "Zn1": "4 Ir at 2.60 Å and 8 Zn at 2.72 Å [cuboctahedron]", "Zn2": "8 Zn (4 at 2.60 and 4 at 2.72 Å) and 4 Ir at 2.72 Å [cuboctahedron]"}, "shortest_distances_of_other_pairs_Å": {"Ir–Ir": 3.68}, "lowest_mixture_of_other_formulas": [{"formula": "Ir3Zn10", "space_group": "Cm", "share_of_atoms": 0.75, "formation_energy_eV_per_atom": -0.266, "structure_is_by_analogy": true}, {"formula": "Ir4Zn9", "space_group": "I4/mmm", "share_of_atoms": 0.25, "formation_energy_eV_per_atom": -0.305, "structure_is_from": "our own calculations"}], "energy_above_that_mixture_meV_per_atom": 13}, "structure": {"cell": {"a": 3.675, "c": 8.043}, "sites": [["Ir", "2a", 0, 0, 0], ["Zn", "2b", 0, 0, 0.5], ["Zn", "4d", 0, 0.5, 0.25]], "relaxed_in": "r²SCAN", "before_relaxation": {"source": "a calculated one from the Materials Project", "space_group": "I4/mmm", "cell": {"a": 3.687, "c": 8.024}, "sites": [["Ir", "2a", 0, 0, 0], ["Zn", "2b", 0, 0, 0.5], ["Zn", "4d", 0, 0.5, 0.25]]}}, "notes_on_the_results": {"notes": ["Another structure of this formula, one from OQMD in space group Pmmn, lies 4 meV per atom below the crystal, which counts as a tie, and has nearly the same volume.", "No lower state came from starting with parallel or opposed spins."]}, "run_times": {"relaxation_and_ground_state": ["Our DFT code, r²SCAN single point, 8 runs: from 3 s (4 atoms, 600 k-points, light settings) to 18 s (8 atoms, 300 k-points, spin-polarised, light settings) on 4 vCPUs, summing to 60 s.", "Our DFT code, r²SCAN relaxation (4 atoms, 800 k-points, 5 steps): 3 s on one H100 GPU.", "Our DFT code, r²SCAN relaxation (4 atoms, 3,888 k-points, 5 steps): 6 s on 16 vCPUs (AMD EPYC).", "Our DFT code, r²SCAN single point with band energies (4 atoms, 864 k-points, bands at 336 k-points): 7 s on 4 vCPUs (AMD EPYC 9R45).", "Our DFT code, r²SCAN single point with density of states (4 atoms, 3,087 k-points): 7 s on 4 vCPUs (AMD EPYC 9R45).", "Our DFT code, r²SCAN+SOC single point with density of states (4 atoms, 3,087 k-points): 11 s on 16 vCPUs (Intel Xeon).", "Together these used 9.5 vCPU-minutes and 3 s of an H100."]}}